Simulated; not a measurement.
{"formula": "Ag2InGaSe4", "space_group": "I-4", "property": "point defect", "of": {"defect": "Mn on Ga's site"}, "method": {"name": "HSE06 supercell at one k-point, with the atoms held where r²SCAN+rVV10 left them after a search in PBEsol, and corrected for its size", "program": "VASP 6.6.1, with our DFT code for the band gap and the permittivities, and pydefect 0.10.1 for the correction", "known_error": "Twelve levels of V to Ni in five semiconductors, none an oxide or halide, lay 0.2 eV too near the valence band on average and up to 0.75."}, "notes": ["Charges from +4 to −4 were calculated, in a supercell of 48 atoms whose images lie 11.1 Å apart. There, at one mean-value k-point, away from Γ, VASP relaxed 47 defect structures with PBEsol, and then, with r²SCAN+rVV10, the best at each charge that the defect held. A relaxation stops, often at its first step in the second functional, once it is predicted to gain under 4 meV more in the first or 8 meV in the second, and that gain is counted. One that runs out of steps may have up to 50 meV left. The size correction (after Kumagai and Oba) uses a static permittivity of 10.7 to 11.0 by axis.", "Where Mn has a partly filled d or f shell, its levels are less sure, since its structures and spins come from semilocal functionals, and a hybrid too can misplace such a shell.", "Only the nearest neighbours are listed, so longer bonds may be left out.", "The remaining notes are on the crystal's structure and ground state.", "r²SCAN+rVV10 puts Cu's and Ag's filled d levels too high, so such a compound's gap is typically 0.6 to 1.1 eV too narrow, and can close."], "structure": {"cell": {"a": 6.048, "c": 11.377}, "sites": [["Ag", "2a", 0, 0, 0], ["Ag", "2c", 0, 0.5, 0.25], ["In", "2b", 0, 0, 0.5], ["Ga", "2d", 0, 0.5, 0.75], ["Se", "8g", 0.2316, 0.2643, 0.6312]], "relaxed_in": "r²SCAN+rVV10", "starting_structure": "a calculated one from the Materials Project"}, "values": {"host_band_gap_eV": 1.18, "stable_charges": [0, -1], "transition_levels": [{"charges": "0/-1", "above_valence_band_eV": 0.27, "below_conduction_band_eV": 0.92}]}, "ground_state": {"method": "r²SCAN+rVV10", "program": "our DFT code", "energy_above_hull_meV_per_atom": 1, "magnetic_order": "none"}, "notes_on_the_results": {"notes": ["VASP then ran HSE06 on six of the defect's structures and on the perfect cell, with the atoms held. Those are the states that were stable in r²SCAN or might become so, with any other spin that lay lowest in PBEsol but that neither of the two could hold, and the hybrid hasn't tested any other charge. The valence-band top is the perfect cell's highest level, moved by r²SCAN's step from its k-point to the true top, and the gap of 1.2 eV is HSE06's by our DFT code.", "As the Fermi level rises through the gap, the defect's charge goes from 0 to −1. (0/−1) lies 0.27 eV above the valence-band top and 0.92 eV below the conduction-band bottom. No positive state was found to be stable in the gap (though the crossing (+1/0) lies only 0.06 eV inside the valence band).", "Counting from the valence-band top, the study from r²SCAN+rVV10's energies, in the same gap, has (+1/0) at 0.24 eV; (0/−1) at 0.57 eV. Not all of that study's levels are settled.", "At a charge of 0, with four unpaired electrons and 88% of the atoms' spin on one Mn, it has 4 Se at 2.45 Å, where Ga had 4 Se at 2.41 Å. At a charge of −1, with five unpaired electrons and 97% of the atoms' spin on one Mn, it has 4 Se at 2.49 Å, where Ga had 4 Se at 2.41 Å.", "In HSE06 some of the charge is in a band at a charge of +4 and −4, so those are left out."]}, "run_times": {"this_property": ["Our DFT code, r²SCAN single point, 2 runs (8 atoms): 7 s (4×4×4 k-mesh) and 19 s (200 k-points) on 4 vCPUs (AMD EPYC).", "Our DFT code, r²SCAN single point with band energies, 2 runs (8 atoms, 5×5×5 k-mesh): 12 s (bands at 3 k-points) and 23 s (bands at 97 k-points) on 4 vCPUs (AMD EPYC).", "Our DFT code, HSE06 single point (8 atoms, 75 k-points): 30 s on 16 vCPUs (AMD EPYC).", "Our DFT code, r²SCAN single point with band energies (8 atoms, 5×5×5 k-mesh, bands at 4 k-points): 10 s on 4 vCPUs (AMD EPYC).", "Our DFT code, r²SCAN DFPT Γ-point phonons, permittivity and Born charges with their ground state (8 atoms, 200 k-points, further k-points of its own for the field's response): 5.1 min on 4 vCPUs (Intel Xeon 6975P-C).", "pydefect, finite-size charge corrections, 58 runs: 1 to 3 s each on 4 vCPUs, summing to 2.0 min.", "Its runs, timed or not, include those on the perfect crystal, and the semilocal search for the defect's structures."]}}